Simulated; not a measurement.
{"formula": "BaTe", "space_group": "Fm-3m", "property": "dielectric response", "method": {"name": "r²SCAN perturbation theory for the field, and r²SCAN+rVV10 finite displacements for the vibrations, at 0 K", "program": "dft", "known_error": "In our tests against measurements, in r²SCAN, electronic permittivities of main-group and closed-shell compounds were typically 4% too high (65 crystals), and static ones under 20 were 4% off (85, mostly measured at room temperature)."}, "notes": ["The indices and the reflectance, at normal incidence, hold well below the gap and above the vibrations, and the polarisability is by Clausius and Mossotti's relation.", "The listed frequencies are harmonic, at Γ and transverse, with each degenerate set given once. Stability away from Γ wasn't calculated.", "The values leave out spin–orbit coupling.", "The remaining notes are on the crystal's structure and ground state.", "The gap in r²SCAN+rVV10 is typically 20 to 30% too narrow, by our tests.", "With spin–orbit coupling a gap in r²SCAN+rVV10 is usually too narrow, so it needn't be nearer the real one than the gap without."], "structure": {"cell": {"a": 7.016}, "sites": [["Ba", "4a", 0, 0, 0], ["Te", "4b", 0.5, 0.5, 0.5]], "relaxed_in": "r²SCAN+rVV10", "starting_structure": "a measured one from the Crystallography Open Database"}, "values": {"static_permittivity": 11.1, "electronic_permittivity": 5.37, "ionic_permittivity": 5.72, "refractive_index": 2.32, "principal_refractive_indices": [2.318, 2.318, 2.318], "birefringence": 0.0, "reflectance_below_the_gap": 0.158, "electronic_polarisability_Å3_per_formula_unit": 12.2, "static_permittivity_tensor": [[11.1, 0, 0], [0, 11.1, 0], [0, 0, 11.1]], "electronic_permittivity_tensor": [[5.37, 0, 0], [0, 5.37, 0], [0, 0, 5.37]], "born_charges_e": [{"site": "Ba", "mean": 2.52}, {"site": "Te", "mean": -2.52}], "infrared_active_frequencies_cm-1": [98], "permittivity_that_each_adds": [5.72], "other_optical_frequencies_cm-1": [], "highest_polar_longitudinal_frequency_cm-1": 141}, "measured": ["Measured: electronic permittivity 5.66 (rock-salt).", "Measured: refractive index 2.44 (cubic, at 589 nm, 298 K).", "Measured: refractive index 2.44 (at 589 nm)."], "ground_state": {"method": "r²SCAN+rVV10", "program": "dft", "energy_above_hull_meV_per_atom": 0, "magnetic_order": "none"}, "notes_on_the_results": {"notes": ["The ions' part of the static permittivity comes from the vibration at 98 cm⁻¹, whose kinetic energy is 52% Te and 48% Ba.", "The structure's symmetry forbids piezoelectricity."]}, "run_times": {"this_property": ["r²SCAN+rVV10 finite-difference Γ-point phonons with their ground state (2 atoms, 6×6×6 k-mesh): 25 s on 4 vCPUs (AMD EPYC).", "r²SCAN DFPT permittivity and Born charges with their ground state (2 atoms, 6×6×6 k-mesh, 6×6×6 k-mesh for the field's response in a reduced basis): 18 s on 4 vCPUs (AMD EPYC).", "Together these used 2.9 vCPU-minutes."]}}